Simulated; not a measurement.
{"formula": "Ag5IO6", "space_group": "R-3c", "property": "the gap in a hybrid that is tuned to an exact condition in this crystal", "method": {"name": "an optimally tuned hybrid, starting from the crystal as relaxed in r²SCAN", "program": "Our DFT code; Quantum ESPRESSO 7.5 and the patched development version 8.0dev_s227 for the tuning; Wannier90 4.0.3", "run_in": "an optimally tuned hybrid with spin–orbit coupling", "in_general": "It is a PBE-based variant of Wing et al.'s hybrid (arXiv:2012.03278). Exact exchange has a share 1/ε∞ at long range. At short range it is tuned until removing an electron from a valence Wannier function costs its level's depth. Elements beyond Ni bring spin–orbit coupling. On 16 simple solids' measured cells, ours missed measured gaps by 0.13 eV on average, 0.4 at worst, allowing for omitted zero-point motion. Quantum ESPRESSO gives the energies, Wannier90 the function, pydefect the images' term and our DFT code the bands. Our own scripts find the share and the function's level and spread, and take spin–orbit coupling and off-mesh edges from a simpler hybrid.", "caveats": ["With r²SCAN's permittivity in place of a hybrid's, this version's gaps lay 0.1 eV under the published method's on average in 16 solids, and 0.3 eV under at most."]}, "notes": ["The crystal as relaxed in r²SCAN was calculated, with no atom moved, in a hybrid based on PBE whose share of exact exchange changes smoothly with the distance between electrons, from one value to another, and is half-way at 1.3 Å. That distance, set by a range parameter of 0.2 per bohr, is held fixed. Quantum ESPRESSO and Wannier90 tuned the share, and our DFT code gave the bands."], "caution": "Some of these results are doubtful; see the notes after them.", "structure": {"cell": {"a": 5.9, "c": 32.557}, "sites": [["Ag", "12c", 0, 0, 0.1486], ["Ag", "18e", 0.2962, 0, 0.25], ["I", "6b", 0, 0, 0], ["O", "36f", 0.051, 0.2873, 0.4666]], "relaxed_in": "r²SCAN", "starting_structure": "a measured one from the Crystallography Open Database"}, "values": {"band_gap_by_the_optimally_tuned_hybrid_in_eV": 2.04, "excess_of_the_least_direct_gap_over_the_band_gap_by_the_optimally_tuned_hybrid_in_eV": 0.09, "tuned_share_of_exact_exchange_at_short_range_in_%": 40.7, "spread_of_the_Wannier_function_that_it's_tuned_on_in_Å²": 0.8}, "notes_on_the_results": {"notes": ["At long range the share is 15.6%, the inverse of the electronic permittivity, which by perturbation theory in r²SCAN is 6.42, the mean of the principal values 6.30, 6.48 and 6.48.", "The share at short range was tuned on a Wannier function of the topmost isolated valence bands (39 per formula unit). Of the functions nearest to Ag, which make up 49% of the levels near the valence top, it had the highest mean level in a first trial. Its centre is at Ag, and its spread is 0.80 Å². The functions nearest to O make up 49%, and tuning on one of them could move the gap by a few tenths of an eV or more.", "In exact theory, taking an electron out of the highest filled level costs just that level's depth. A solid's bands are too spread out to show whether a hybrid obeys this, so it is asked of the function. In a cell of 72 atoms, with 0.32 eV added for the hole's periodic images, taking the electron out cost 0.70 eV more than the depth at a share of 26%, and 0.01 eV less than the depth at a share of 41%. A straight line through those gives the tuned share, 40.7%. An error of a tenth in the images' term would move that by 0.7 points.", "Band gap in the tuned hybrid, with spin–orbit coupling: 2.04 eV, indirect, from the zone-boundary point k = (0, 0.5, 1) to Γ. The least direct gap is 2.12 eV, at Γ. Without the coupling the band gap is 2.05 eV. The change that the coupling makes was found on a coarser k-mesh. Here k is in the reciprocal axes of the conventional cell."]}, "run_times": {"this_calculation": ["Our DFT code, r²SCAN DFPT permittivity and Born charges with their ground state (24 atoms, 196 k-points, further k-points of its own for the field's response): 3.5 min on 16 vCPUs (AMD EPYC).", "pydefect, image-charge correction: 2 s on 4 vCPUs (AMD EPYC).", "Our DFT code, PBE-based global hybrid single point, 2 runs (24 atoms): 60 s (25 k-points) and 64 s (49 k-points) on 16 vCPUs (AMD EPYC).", "Our DFT code, PBE-based global hybrid single point with band energies, 2 runs (24 atoms, bands at 4 k-points): 3.2 min (49 k-points) and 3.9 min (25 k-points) on 16 vCPUs (AMD EPYC).", "Our DFT code, range-separated hybrid single point, 2 runs (24 atoms): 68 s (25 k-points) and 70 s (49 k-points) on 16 vCPUs.", "Our DFT code, r²SCAN+SOC single point with band energies (24 atoms, 49 k-points, with a search for the band edges over many further k-points): 42 s on 16 vCPUs (AMD EPYC).", "Our DFT code, PBE-based global hybrid+SOC single point with band energies (24 atoms, 25 k-points, bands at 2 k-points): 6.3 min on 16 vCPUs (AMD EPYC)."]}}